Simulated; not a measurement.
{"formula": "Ga2O3", "space_group": "C2/m", "property": "a dopant's or impurity's charge states, levels and formation energy", "of": {"defect": "Cu on Ga's site", "site": ["Ga", "4i", 0.3413, 0, 0.1856]}, "series": ["Guests on Ga's site in Ga2O3 (C2/m)", "Cu on Ga's site in different crystals"], "results": {"r²SCAN": {"method": {"name": "r²SCAN supercell at one k-point, searched from several starting structures in PBEsol, with more supplied afterwards, corrected for its size, and set against HSE06's band edges, with the energies of the states that are stable or nearly so from a larger supercell of 160 atoms", "program": "VASP 6.6.1 for the supercells and the alignment of the band edges, and our DFT code for the host's permittivities, gap in HSE06 and competing phases, with our own scripts for the search, the relaxations and the size correction", "known_error": "As it's run here, against 45 measured levels of 3d metals on a site (19 in Si or Ge), this method was 0.21 eV off on average, or 17% of the gap (101% at worst), and mostly too high, where guessing mid-gap is 24% off. Any that it didn't find in the gap (8) count as at its edge. That missed our pass mark, since it often mistook the change from one guest to another. As it's run here, 30 levels of 3d metals were 0.19 eV from measured ones on average, or 22% of their mean depth, and mostly too high. Any that it didn't find in the gap (1) count as at its edge. The tests of the method as it's run here weren't blind: the calculation, and our rules for which values count, were refined after results on those cases had been seen, though nothing was fitted to them. With earlier builds and no larger supercell, a blind test passed our mark on 28 levels of Ti to Cu, nearly all in tetrahedral semiconductors, whose depths were 0.18 eV from measured ones on average (21% of the mean depth), though both in gaps of over 3.5 eV were 0.8 eV too high. Formation energies were checked only for 8 interstitial 3d metals in Si, and were 0.43 eV (16%) from measured ones on average, and mostly too low.", "formation_energies": "They are VASP's, all lowered by 0.07 eV, which is our DFT code's difference from it on single points at a charge of 0, each with its own elements. That is because VASP's PAW files here are lighter."}, "values": {"host_band_gap_in_HSE06_eV": 4.2, "stable_charges": [0, -1], "further_charges_may_be_stable": true, "transition_levels": [{"charges": "0/-1", "above_valence_band_eV": 2.65, "below_conduction_band_eV": 1.54}], "formation_energy_with_fermi_level_at_valence_band_top_eV": {"0": 0.95, "-1": 3.6, "-2": 8.41}, "formation_energy_with_fermi_level_in_mid_gap_eV": 0.95, "growth_for_these_energies": {"favours_the_defect": "most", "chemical_potentials_from_elements_at_0_K_eV": {"Cu": -0.47, "Ga": -3.57}, "in_equilibrium_with": ["O₂ gas at 1000 K and 1 bar", "solid CuO from the Materials Project"]}, "unpaired_electrons": {"0": 2, "-1": 1}, "capture_of_a_carrier": {"charge_before": -1, "captures": "hole", "zero_phonon_line_eV": 2.65, "relaxation_energy_eV": 0.83, "mean_phonon_energy_meV": 56, "huang_rhys_factor": 14.7, "classical_barrier_to_nonradiative_capture_eV": 1.01, "emission_peak_if_radiative_eV": 1.83, "emission_width_at_300_K_eV": 0.57}}, "bader_charges": {"method": "Bader's partition of r²SCAN's density in our DFT code, on VASP's structures and spins, in units of e. They are usually much smaller than formal charges.", "by_the_cell's_charge": {"+2": {"guest": 1.53, "atom_that_it_replaces": 2.03, "nearest_neighbours": [{"element": "O", "count": 6, "mean_charge": -1.12, "in_the_perfect_crystal": -1.33}]}, "0": {"guest": 1.51, "atom_that_it_replaces": 2.03, "nearest_neighbours": [{"element": "O", "count": 6, "mean_charge": -1.25, "in_the_perfect_crystal": -1.33}]}, "−1": {"guest": 1.26, "atom_that_it_replaces": 2.03, "nearest_neighbours": [{"element": "O", "count": 6, "mean_charge": -1.31, "in_the_perfect_crystal": -1.33}]}}}, "second_code": {"method": "Our DFT code repeated the stable states in r²SCAN as single points on VASP's structures and spins, with its own PAW files and its own energies of the elements. It then searched each for a lower electronic state, with the spin free and the atoms held. The structures, the band edges, any change in a larger supercell and any hydrogen-like estimate are taken from the first calculation, so those aren't checked.", "levels_above_valence_band": {"(0/−1)": {"VASP_eV": 2.65, "dft_eV": 2.68, "difference_as_percent_of_the_gap": 0.6}}, "formation_energy_from_the_elements_in_mid_gap": {"VASP_eV": 4.13, "dft_eV": 4.05, "difference_as_percent": -1.8}, "search_by_charge": {"+2": "It found a state 0.08 eV below its first run, with opposed moments and no net spin.", "0": "It found no state more than 0.05 eV lower.", "−1": "It found no state more than 0.05 eV lower."}}}, "HSE06": {"method": {"name": "HSE06 supercell at one k-point, with the atoms relaxed from where r²SCAN left them after a search in PBEsol, and also from where the other hybrid did, and from the structures that were supplied afterwards, and corrected for its size, with r²SCAN's changes of energy in a larger supercell of 160 atoms", "program": "Our DFT code, after the semilocal runs in VASP 6.6.1, with our own scripts for the search, the relaxations and the size correction", "known_error": "As it's run here, against 45 measured levels of 3d metals on a site (19 in Si or Ge), this method was 0.18 eV off on average, or 16% of the gap (101% at worst), where guessing mid-gap is 24% off. Any that it didn't find in the gap (7) count as at its edge. That missed our pass mark, since it often mistook the change from one guest to another. As it's run here, 30 levels of 3d metals were 0.18 eV from measured ones on average, or 21% of their mean depth. Any that it didn't find in the gap (5) count as at its edge. The tests of the method as it's run here weren't blind: the calculation, and our rules for which values count, were refined after results on those cases had been seen, though nothing was fitted to them."}, "values": {"host_band_gap_eV": 4.21, "stable_charges": [1, 0, -1], "further_charges_may_be_stable": true, "transition_levels": [{"charges": "+1/0", "above_valence_band_eV": 0.37, "below_conduction_band_eV": 3.83}, {"charges": "0/-1", "above_valence_band_eV": 2.08, "below_conduction_band_eV": 2.13}], "capture_of_a_carrier": {"charge_before": 0, "captures": "electron", "zero_phonon_line_eV": 2.13, "relaxation_energy_eV": 0.97, "mean_phonon_energy_meV": 71, "huang_rhys_factor": 13.7, "classical_barrier_to_nonradiative_capture_eV": 0.35, "emission_peak_if_radiative_eV": 1.16, "emission_width_at_300_K_eV": 0.66}}}, "DD-RSH-CAM": {"method": {"name": "DD-RSH-CAM supercell at one k-point, with the atoms relaxed from where r²SCAN left them after a search in PBEsol, and also from where the other hybrid did, and from the structures that were supplied afterwards, and corrected for its size, with r²SCAN's changes of energy in a larger supercell of 160 atoms", "program": "Our DFT code, after the semilocal runs in VASP 6.6.1, with our own scripts for the search, the relaxations and the size correction", "known_error": "As it's run here, against 42 measured levels of 3d metals on a site (19 in Si or Ge), this method was 0.23 eV off on average, or 19% of the gap (89% at worst), where guessing mid-gap is 24% off. Any that it didn't find in the gap (7) count as at its edge. That missed our pass mark, since it often mistook the change from one guest to another. It gave no value for 3 more. As it's run here, 27 levels of 3d metals were 0.44 eV from measured ones on average, or 51% of their mean depth. We count that as a miss. Any that it didn't find in the gap (7) count as at its edge. It gave no value for 3 more, which may be the harder ones. The tests of the method as it's run here weren't blind: the calculation, and our rules for which values count, were refined after results on those cases had been seen, though nothing was fitted to them."}, "values": {"host_band_gap_eV": 5.72, "stable_charges": null, "transition_levels": [{"charges": "+2/+1", "above_valence_band_eV": null, "below_conduction_band_eV": null}, {"charges": "+1/0", "above_valence_band_eV": 1.47, "below_conduction_band_eV": 4.25}, {"charges": "0/-1", "above_valence_band_eV": 2.68, "below_conduction_band_eV": 3.05}], "capture_of_a_carrier": {"charge_before": 0, "captures": "electron", "zero_phonon_line_eV": 3.05, "relaxation_energy_eV": 1.26, "mean_phonon_energy_meV": 76, "huang_rhys_factor": 16.6, "classical_barrier_to_nonradiative_capture_eV": 0.63, "emission_peak_if_radiative_eV": 1.79, "emission_width_at_300_K_eV": 0.77}}}}, "agreement": "The functionals r²SCAN and HSE06 agree that this defect can turn negative (an acceptor level), but not on whether it can also turn positive (a donor level): in r²SCAN it is stable at a charge of 0 and −1; in HSE06 at +1, 0 and −1. A level counts here however deep it is, and needn't dope the crystal. In r²SCAN a state at a disputed charge isn't counted, so that difference may not be real. Further charges may be stable in each. The defect has no settled list of charges in DD-RSH-CAM. Of the levels that can be compared, (+1/0) differs most: HSE06 and DD-RSH-CAM put it 9% and 26% of the way up their gaps, and differ by 17% of the gap. Levels that aren't settled in DD-RSH-CAM are left out of this comparison, and may differ more. These results aren't independent: they share the structures that were supplied, the hybrids otherwise start from r²SCAN's structures and spins, or from each other's, and try no other charge, and r²SCAN takes HSE06's band edges. At a charge of +2 their spins differ, with a net moment of 0 μB in r²SCAN, 4 μB in HSE06 and 4 μB in DD-RSH-CAM.", "formation_energy_from_the_elements_in_mid_gap": {"about": "The guest comes from its element at 0 K, and any atom that it replaces returns to its own, so no compound limits their chemical potentials. The Fermi level is in the middle of HSE06's gap, and each method has its own lowest charge there. The elements have r²SCAN's structures and magnetic orders in each method, but for weak moments and moves worth under 0.05 eV, and any change that r²SCAN found in a larger supercell is added in each. Unless it's noted otherwise, the r²SCAN and rev-vdW-DF2 values are VASP's, shifted by our DFT code's difference from it on single points in r²SCAN. The HSE06 value comes from the same code and supercells as its levels, with no dispersion forces. The rev-vdW-DF2 value comes from single points in VASP on r²SCAN's structures and spins, at each charge within 0.5 eV of the lowest in r²SCAN. HSE06's and rev-vdW-DF2's formation energies haven't been checked against measurements. The charge in mid-gap is 0 in r²SCAN, −1 in HSE06, 0 in rev-vdW-DF2.", "r²SCAN": {"program": "VASP, shifted towards our DFT code", "charge": 0, "energy_eV": 4.05}, "HSE06": {"program": "our DFT code", "charge": -1, "energy_eV": 4.32, "by_charge_with_fermi_level_at_valence_band_top_eV": {"+1": 3.97, "0": 4.34, "−1": 6.42}}, "rev-vdW-DF2": {"program": "VASP, shifted towards our DFT code", "charge": 0, "energy_eV": 4.12}, "agreement": {"on_the_sign": "they agree", "spread_eV": 0.27, "spread_as_percent_of_the_mean_size": 6}}, "explaining_quantities": {"about": "These are for the first supercell, and the charges that came out stable, except those whose energy is only an estimate. Each functional relaxes from the last one's structure, and stops once it's predicted to gain under 8 meV more (16 in r²SCAN, after its first step), so distances may be a few hundredths of an Å off its own minimum, or still the last one's. One k-point can split bonds that should be equal, by as much as 6% for a soft centre in a narrow gap, and so a splitting of that size doesn't show a real distortion. A guest's move off its site may be false too. Orbitals are Kohn–Sham ones at the supercell's one k-point, which misses the band edges, and count from that functional's own valence-band top with no correction for the cell's charge, so they aren't transition levels. The nearest atoms needn't all be bonded.", "host_band_edges_on_r²SCAN's_structure_with_the_mean_potentials_aligned": {"r²SCAN": {"valence_band_top_eV": 0.0, "conduction_band_bottom_eV": 3.0}, "HSE06": {"valence_band_top_eV": -0.86, "conduction_band_bottom_eV": 3.34}}, "host_static_permittivity_in_r²SCAN_principal_values": [10.1, 10.5, 12.4], "r²SCAN": {"moments_and_shares": "within VASP's atomic spheres", "nearest_atoms_of_the_replaced_atom_Å": {"O": [1.94, 1.95, 1.95, 2.01, 2.07, 2.07]}, "by_charge": {"+2": {"is_settled": false, "nearest_atoms_Å": {"O": [1.88, 1.91, 1.94, 1.96, 2.0, 2.02]}, "guest_off_its_site_Å": 0.06, "largest_move_of_a_host_atom_Å": 0.09, "the_cell's_moment_μB": 0, "highest_filled_orbital": {"eV": -0.12, "percent_on_the_guest": 4}, "lowest_empty_orbital": {"eV": -0.02, "percent_on_the_guest": 29}}, "0": {"nearest_atoms_Å": {"O": [1.94, 1.98, 1.98, 1.99, 2.06, 2.06]}, "guest_off_its_site_Å": 0.05, "largest_move_of_a_host_atom_Å": 0.04, "the_cell's_moment_μB": 2, "moment_on_the_guest_μB": 0.99, "highest_filled_orbital": {"eV": 0.02, "percent_on_the_guest": 1}, "lowest_empty_orbital": {"eV": 1.46, "percent_on_the_guest": 55}}, "-1": {"nearest_atoms_Å": {"O": [1.94, 2.0, 2.01, 2.11, 2.15, 2.28]}, "guest_off_its_site_Å": 0.02, "largest_move_of_a_host_atom_Å": 0.25, "the_cell's_moment_μB": 1, "moment_on_the_guest_μB": 0.71, "highest_filled_orbital": {"eV": 1.92, "percent_on_the_guest": 70}, "lowest_empty_orbital": {"eV": 2.88, "percent_on_the_guest": 74}}}}, "HSE06": {"moments_and_shares": "Hirshfeld's and Voronoi's, in our DFT code", "nearest_atoms_of_the_replaced_atom_Å": {"O": [1.94, 1.94, 1.94, 2.01, 2.08, 2.08]}, "by_charge": {"+1": {"nearest_atoms_Å": {"O": [1.94, 1.95, 1.96, 2.03, 2.03, 2.03]}, "guest_off_its_site_Å": 0.11, "largest_move_of_a_host_atom_Å": 0.26, "the_cell's_moment_μB": 3, "moment_on_the_guest_μB": 1.1, "highest_filled_orbital": {"eV": -0.05, "percent_on_the_guest": 0}, "lowest_empty_orbital": {"eV": 1.5, "percent_on_the_guest": 2}}, "0": {"nearest_atoms_Å": {"O": [1.94, 1.97, 1.97, 1.99, 2.05, 2.05]}, "guest_off_its_site_Å": 0.05, "largest_move_of_a_host_atom_Å": 0.03, "the_cell's_moment_μB": 2, "moment_on_the_guest_μB": 1.1, "highest_filled_orbital": {"eV": 0.01, "percent_on_the_guest": 0}, "lowest_empty_orbital": {"eV": 2.81, "percent_on_the_guest": 53}}, "-1": {"nearest_atoms_Å": {"O": [1.95, 2.0, 2.01, 2.12, 2.14, 2.29]}, "guest_off_its_site_Å": 0.02, "largest_move_of_a_host_atom_Å": 0.24, "the_cell's_moment_μB": 1, "moment_on_the_guest_μB": 0.78, "highest_filled_orbital": {"eV": 1.15, "percent_on_the_guest": 41}, "lowest_empty_orbital": {"eV": 5.0, "percent_on_the_guest": 58}}}}, "DD-RSH-CAM": {"moments_and_shares": "Hirshfeld's and Voronoi's, in our DFT code", "nearest_atoms_of_the_replaced_atom_Å": {"O": [1.94, 1.94, 1.94, 2.01, 2.08, 2.08]}, "by_charge": {"+2": {"is_settled": false, "nearest_atoms_Å": {"O": [1.91, 1.92, 1.96, 1.96, 2.02, 2.02]}, "guest_off_its_site_Å": 0.15, "largest_move_of_a_host_atom_Å": 0.22, "the_cell's_moment_μB": 4, "moment_on_the_guest_μB": 1.39, "highest_filled_orbital": {"eV": -0.12, "percent_on_the_guest": 0}, "lowest_empty_orbital": {"eV": 3.84, "percent_on_the_guest": 1}}, "+1": {"is_settled": false, "nearest_atoms_Å": {"O": [1.91, 1.93, 1.93, 2.0, 2.0, 2.07]}, "guest_off_its_site_Å": 0.13, "largest_move_of_a_host_atom_Å": 0.22, "the_cell's_moment_μB": 3, "moment_on_the_guest_μB": 1.37, "highest_filled_orbital": {"eV": -0.06, "percent_on_the_guest": 0}, "lowest_empty_orbital": {"eV": 3.83, "percent_on_the_guest": 1}}, "0": {"is_settled": false, "nearest_atoms_Å": {"O": [1.93, 1.94, 1.94, 1.97, 2.04, 2.04]}, "guest_off_its_site_Å": 0.04, "largest_move_of_a_host_atom_Å": 0.03, "the_cell's_moment_μB": 2, "moment_on_the_guest_μB": 1.39, "highest_filled_orbital": {"eV": 0.03, "percent_on_the_guest": 0}, "lowest_empty_orbital": {"eV": 5.6, "percent_on_the_guest": 65}}, "-1": {"is_settled": false, "nearest_atoms_Å": {"O": [1.96, 2.01, 2.01, 2.14, 2.14, 2.29]}, "guest_off_its_site_Å": 0.02, "largest_move_of_a_host_atom_Å": 0.24, "the_cell's_moment_μB": 1, "moment_on_the_guest_μB": 0.89, "highest_filled_orbital": {"eV": 0.61, "percent_on_the_guest": 19}, "lowest_empty_orbital": {"eV": 6.75, "percent_on_the_guest": 1}}}}}, "structure": {"host": {"relaxed_in": "r²SCAN", "relaxed_by": "our DFT code", "cell": {"a": 12.256, "b": 3.04, "c": 5.809, "beta": 103.81}, "sites": [["Ga", "4i", 0.0905, 0, 0.2948], ["Ga", "4i", 0.3413, 0, 0.1856], ["O", "4i", 0.1642, 0, 0.6091], ["O", "4i", 0.1733, 0, 0.0635], ["O", "4i", 0.4963, 0, 0.7562]], "starting_structure": "a measured one from the Crystallography Open Database"}, "defect_in_r²SCAN": {"supercell_vectors_Å": [[7.517, 1.52, -5.638], [-6.128, 7.599, -0.002], [4.74, 7.599, 5.643]], "the_16_nearest_atoms_from_the_guest_by_charge_Å": {"+2, not settled": [["O", 1.83, 0.0, 0.43], ["O", -1.82, 0.0, -0.58], ["O", -0.38, 1.48, 1.19], ["O", -0.4, -1.5, 1.2], ["O", 0.18, -1.49, -1.32], ["O", 0.18, 1.51, -1.33], ["Ga", -0.01, -3.07, 0.05], ["Ga", 0.0, 3.07, 0.05], ["Ga", -1.72, -1.53, -2.05], ["Ga", -1.72, 1.54, -2.05], ["Ga", -3.21, 0.01, 0.73], ["Ga", 2.89, -1.53, 0.68], ["Ga", 2.89, 1.54, 0.68], ["Ga", 0.11, 1.5, 3.01], ["Ga", 0.12, -1.51, 3.01], ["Ga", 1.54, -1.51, -2.66]], "0": [["O", 1.9, 0.0, 0.4], ["O", -0.39, 1.52, 1.2], ["O", -0.39, -1.52, 1.2], ["O", -1.88, 0.0, -0.65], ["O", 0.17, -1.54, -1.36], ["O", 0.17, 1.54, -1.36], ["Ga", 0.01, -3.03, 0.04], ["Ga", 0.01, 3.04, 0.04], ["Ga", -1.71, 1.52, -2.04], ["Ga", -1.71, -1.52, -2.04], ["Ga", -3.19, 0.0, 0.68], ["Ga", 0.11, 1.51, 2.97], ["Ga", 0.12, -1.51, 2.97], ["Ga", 2.9, -1.51, 0.67], ["Ga", 2.9, 1.52, 0.67], ["Ga", 1.52, -1.52, -2.66]], "-1": [["O", 1.91, 0.01, 0.37], ["O", -1.86, 0.02, -0.72], ["O", -0.39, 1.59, 1.16], ["O", 0.18, -1.57, -1.39], ["O", -0.5, -1.68, 1.25], ["O", 0.18, 1.72, -1.49], ["Ga", 0.0, -3.03, 0.03], ["Ga", 0.02, 3.04, -0.01], ["Ga", -1.68, -1.51, -2.07], ["Ga", -1.67, 1.54, -2.09], ["Ga", -3.14, 0.02, 0.63], ["Ga", 0.12, 1.52, 2.9], ["Ga", 0.11, -1.53, 2.93], ["Ga", 2.9, -1.5, 0.63], ["Ga", 2.89, 1.53, 0.62], ["O", 1.11, -0.01, 3.22]]}}}, "notes": {"on all the methods": ["Charges from +2 to −2 were calculated, in a supercell of 80 atoms whose images lie 9.5 Å apart. There, at one mean-value k-point, away from Γ, VASP relaxed 122 defect structures with PBEsol, and then, with r²SCAN, the best at each charge that the defect held. A relaxation stops, often at its first step in the second functional, once it is predicted to gain under 4 meV more in the first or 8 meV in the second (16 after its first step), and that gain is counted. One that runs out of steps may have up to 50 meV left. The size correction (after Kumagai and Oba) uses a static permittivity of 10.1 to 12.5 by axis. Of the structures in PBEsol, 12 began from random distortions on the reported site, at charges of +2, 0 and −1. Where PBEsol left other forms near the best there, the lowest few were relaxed in r²SCAN too. That stage found no clearly lower state that is counted. After all that, one more structure on the reported site was supplied, since other runs of ours suggested a lower state or a further stable charge. At +1 there was one from a separate search of ours for the same defect, in r²SCAN and HSE06, whose moves of the atoms were copied from a wider supercell. That one was relaxed in r²SCAN in the first supercell and, if it was sound there, in the larger one, which decides. At +1 it came to no usable end in r²SCAN. Each of two sites of Ga had its own search through the charges. The numbers here are for the site Ga2, on which the defect costs least in r²SCAN, to within 0.05 eV, at a charge of 0.", "The levels on the other site are only for information, and are from r²SCAN's energies in the first supercell, counted from HSE06's valence-band top. On Ga1 it costs 0.80 eV more in mid-gap, and has (+3/+1) at 0.23 eV; (+1/0) at 1.06 eV; (0/−1) at 2.00 eV.", "Only the nearest neighbours are listed, so longer bonds may be left out.", "An element's sites are numbered in the order in which the structure lists them.", "Every value leaves out spin–orbit coupling, which in r²SCAN hardly changes the host's gap.", "The host was relaxed with its symmetry kept. On a coarser k-mesh that both codes took, VASP's gap with the supercell's PAW files differs from our DFT code's in HSE06 by −0.022 eV (−0.5%), and in DD-RSH-CAM by −0.020 eV (−0.4%).", "DD-RSH-CAM's share of exact exchange comes from the electronic permittivity in r²SCAN, and wasn't made self-consistent. Fitted to the screening in the random-phase approximation on r²SCAN's bands, its inverse range is 1.48 Å⁻¹.", "The search can still miss a lower structure. In 91 settled defects of a random sample, twelve further random starting structures at each charge that they held lowered the least energy at some Fermi level by over 0.1 eV in 11, in r²SCAN's first supercell. The median of those falls was 0.4 eV (17% of the gap), and the largest 1.9 eV. Counting unstable charges too, 27 of 424 states fell by over 0.1 eV. This record's values include no such further random structures.", "To scale any error here, 0.1 eV is 2.4% of this crystal's gap in HSE06. The tests and other runs of ours that the methods' notes cite mostly used earlier builds of the programs."], "on r²SCAN": ["At a charge of +2, r²SCAN in our DFT code has a state with opposed moments and no net spin that lies 0.08 eV lower on the same structure. It has a carrier in a wide orbital, which that functional's narrow gap favours, so it may be false.", "Aligned by the mean electrostatic potential, HSE06's valence-band top lies 0.86 eV below r²SCAN's, and its conduction-band bottom 0.34 eV above r²SCAN's, whose gap is 3.00 eV with the supercell's settings. Unless it is said below, a deep level stays put while those edges move, so its depth changes by that edge's shift.", "With r²SCAN, VASP also relaxed the states that are stable or nearly so in a larger supercell, of 160 atoms whose images lie 12.2 Å apart, and corrected them likewise. That changed their energies by −0.09 eV at +2, −0.01 eV at 0 and 0.00 eV at −1. The results include those changes, while the structures and the relaxation that follows a capture are the first cell's. Any other charge takes the change of the nearest one that was repeated. Counting from the valence-band top, the first cell alone gave (+2/0) at 0.45 eV; (0/−1) at 2.65 eV. Not all of that is settled.", "At a charge of −1, with one unpaired electron and 72% of the atoms' spin on one Cu, it has 6 O at 1.94 to 2.28 Å, where Ga had 6 O at 1.94 to 2.08 Å. At a charge of 0, with two unpaired electrons and 51% of the atoms' spin on one Cu, it has 6 O at 1.94 to 2.06 Å, where Ga had 6 O at 1.94 to 2.08 Å. At a charge of +2, it has 6 O at 1.88 to 2.02 Å, where Ga had 6 O at 1.94 to 2.08 Å.", "At a charge of −1 the defect can capture a hole from the valence-band top, which frees 2.65 eV. The atoms then move, by 1.7 amu^½ Å in mass-weighted distance, and give 0.83 eV to phonons, so the emission peaks at 1.83 eV. Of that relaxation, 0.34 eV is the correction for the cell's size, mostly for the ions' polarisation beyond it. The motion and its forces are only those within the cell. By the forces that set off that motion, the phonons' mean energy is 56 meV, and so the Huang–Rhys factor is 15. That makes the band 0.51 eV wide at half its height in the cold, and 0.57 eV at 300 K. The two states' parabolas cross 1.0 eV up, which is the classical barrier to capture without light. Any error in HSE06's gap passes into these energies. Stiff modes rule the phonons' mean energy, so the Huang–Rhys factor is a lower bound. This isn't the light of a transition within Cu's own d or f shells, which wasn't calculated. The hole is taken from its band's edge, though by this method it first traps itself in this crystal, by 0.68 eV, which would lower the zero-phonon line by as much. In our tests of an earlier version of this method in GaN, emission peaks were 0.15 to 0.9 eV too low, or 4 to 26% of its gap.", "Where Cu has a partly filled d or f shell, its levels are less sure, since r²SCAN misplaces such a shell.", "At a charge of +2, but for the move of the valence-band top to HSE06's, holes are bound hardly more deeply than in the perfect crystal, if at all, and may lie on the host. So that charge isn't counted. Whether a charge more positive than 0 is stable isn't known, since that turns on an energy that this method can't give.", "These numbers aren't settled, and are only for information. With the Fermi level at the valence-band top, the formation energy came out at −0.03 eV at a charge of +2. Counted from the valence-band top, the runs put the level (+2/0) at 0.49 eV.", "O₂ is taken as no richer than at 1000 K and 1 bar, and all else is at 0 K. With the Fermi level less than 0.59 eV below the conduction-band bottom its energy is below zero, so it would form until it had pushed the Fermi level back.", "HSE06 often makes so wide a gap too narrow, by a few tenths of an eV or, in the widest, by over 2 eV, so levels may lie further from one edge or both than is given, and one just inside the true gap may be missed. The edges' error also passes into the formation energies of charged states, and of those with a shallow or localised carrier.", "The search was cut short on the side of more negative charges, so one that isn't counted may be stable near the conduction band.", "The chemical potentials rest on energies at 0 K in r²SCAN, by our DFT code, of the elements, the host and any competing phases, each relaxed within its symmetry and searched for lower magnetic states in small cells. Those phases were picked from lists of known and predicted crystals by earlier calculations and learned potentials' estimates, so one may have been missed. Unmeasured cells that seem to be only the host with a little of the guest weren't counted."], "on HSE06": ["Our DFT code then relaxed the perfect cell and six of the defect's structures in HSE06, on the same lattice. The perfect cell's atoms moved by up to 0.02 Å, which gained 0.03 eV, and the defect's structures were given the same moves beforehand. The valence-band top and the gap of 4.21 eV are HSE06's by our DFT code for the crystal's own cell, whose atoms were relaxed likewise, but on a k-mesh and with its symmetry kept. That widened the gap by 0.01 eV.", "The study in r²SCAN has these doubts. At a charge of +2, but for the move of the valence-band top to HSE06's, holes are bound hardly more deeply than in the perfect crystal, if at all, and may lie on the host. So that charge isn't counted. Whether a charge more positive than 0 is stable isn't known, since that turns on an energy that this method can't give. The hybrid started only from what was supplied, and from that study's structures and what those became in the other hybrid, so a level beside a charge of +2 isn't settled here either.", "At each structure's end our DFT code searched for a lower electronic state, with the net spin free. The atoms were held in that search, so it can miss a state that is lower only once they have moved. For the states that count it found none more than 0.03 eV lower.", "At a charge of +2 the defect was also relaxed from the structure and spin that it has in DD-RSH-CAM, which gave the state that counts, whose gain on relaxing is from there. Last, this hybrid relaxed the defect straight from each supplied structure. At +1 that gave the state that counts, whose gain on relaxing is from there.", "With r²SCAN, VASP also relaxed the states that are stable or nearly so in a larger supercell, of 160 atoms whose images lie 12.2 Å apart, and corrected them likewise. That changed their energies by −0.09 eV at +2, −0.01 eV at 0 and 0.00 eV at −1. HSE06 wasn't run in that cell, and its energies at those charges are given the same changes. Any other charge takes the change of the nearest one that was repeated.", "As the Fermi level rises through the gap, the defect's charge goes from +1 to 0, then −1. (+1/0) lies 0.37 eV above the valence-band top and 3.83 eV below the conduction-band bottom. (0/−1) lies 2.08 eV above the valence-band top and 2.13 eV below the conduction-band bottom.", "Counting from the valence-band top, the study from r²SCAN's energies, in HSE06's gap of 4.20 eV on r²SCAN's structure, has (+2/0) at 0.49 eV; (0/−1) at 2.65 eV. Not all of that study's levels are settled.", "At a charge of −1, with one unpaired electron and 78% of the atoms' spin on one Cu, it has 6 O at 1.95 to 2.29 Å, where Ga had 6 O at 1.94 to 2.08 Å. At a charge of 0, with two unpaired electrons and 55% of the atoms' spin on one Cu, it has 6 O at 1.94 to 2.05 Å, where Ga had 6 O at 1.94 to 2.08 Å. At a charge of +1, with three unpaired electrons and 57% of the atoms' spin on one Cu and one O, it has 6 O at 1.94 to 2.03 Å, where Ga had 6 O at 1.94 to 2.08 Å.", "The defect's own relaxation in HSE06 gained 0.04 eV at +2, 0.06 eV at +1, 0.01 eV at 0, 0.01 eV at −1 and 0.14 eV at −2.", "At a charge of 0 the defect can capture an electron from the conduction-band bottom, which frees 2.13 eV. The atoms then move, by 1.8 amu^½ Å in mass-weighted distance, and give 0.97 eV to phonons, so the emission peaks at 1.16 eV. Of that relaxation, 0.35 eV is the correction for the cell's size, mostly for the ions' polarisation beyond it. The motion and its forces are only those within the cell. By the forces that set off that motion, the phonons' mean energy is 71 meV, and so the Huang–Rhys factor is 14. That makes the band 0.62 eV wide at half its height in the cold, and 0.66 eV at 300 K. The two states' parabolas cross 0.35 eV up, which is the classical barrier to capture without light. Any error in HSE06's gap passes into these energies. Stiff modes rule the phonons' mean energy, so the Huang–Rhys factor is a lower bound. This isn't the light of a transition within Cu's own d or f shells, which wasn't calculated. This hybrid's light, as it's calculated here, wasn't checked against measurement.", "Where Cu has a partly filled d or f shell, its levels are less sure, since its starting structures and spins come mostly from semilocal functionals, and a hybrid too can misplace such a shell.", "In the study in r²SCAN, the last hole at a charge of +1 is bound hardly more deeply, if at all, than one that traps itself in the perfect crystal, which gains 0.68 eV with its self-interaction avoided. So it may belong or pass to the host, and that charge may not be stable. HSE06 often makes so wide a gap too narrow, by a few tenths of an eV or, in the widest, by over 2 eV, so levels may lie further from one edge or both than is given, and one just inside the true gap may be missed.", "The search was cut short on the side of more negative charges, so one that isn't counted may be stable near the conduction band.", "The search can miss holes that are trapped on separate anions, and the hybrid was given a further start for them only where its notes say so, on one choice of atoms. So a state with several holes may lie lower than any here, by some tenths of an eV or more, which would move or add levels on the valence band's side."], "on DD-RSH-CAM": ["Our DFT code then relaxed the perfect cell and six of the defect's structures in DD-RSH-CAM, on the same lattice. The perfect cell's atoms moved by up to 0.06 Å, which gained 0.18 eV, and the defect's structures were given the same moves beforehand. The valence-band top and the gap of 5.72 eV are DD-RSH-CAM's by our DFT code for the crystal's own cell, whose atoms were relaxed likewise, but on a k-mesh and with its symmetry kept. That widened the gap by 0.04 eV. DD-RSH-CAM's share of exact exchange falls from 100% at short range to 26% at long range, which is the inverse of the crystal's electronic permittivity, and is half way between at 0.3 Å.", "The study in r²SCAN has these doubts. At a charge of +2, but for the move of the valence-band top to HSE06's, holes are bound hardly more deeply than in the perfect crystal, if at all, and may lie on the host. So that charge isn't counted. Whether a charge more positive than 0 is stable isn't known, since that turns on an energy that this method can't give. The hybrid started only from what was supplied, and from that study's structures and what those became in the other hybrid, so a level beside a charge of +2 isn't settled here either.", "At each structure's end our DFT code searched for a lower electronic state, with the net spin free. The atoms were held in that search, so it can miss a state that is lower only once they have moved. At a charge of +2 the state that counts is that search's, with four unpaired electrons, and lies 3.50 eV below the state with no net spin from which the search began, which is part of its gain on relaxing.", "At a charge of +2 the defect was also relaxed from the structure and spin that it has in HSE06, which gave no clearly lower state that it holds tightly. Last, this hybrid relaxed the defect straight from each supplied structure. At +1 that gave the state that counts, whose gain on relaxing is from there.", "With r²SCAN, VASP also relaxed the states that are stable or nearly so in a larger supercell, of 160 atoms whose images lie 12.2 Å apart, and corrected them likewise. That changed their energies by −0.09 eV at +2, −0.01 eV at 0 and 0.00 eV at −1. DD-RSH-CAM wasn't run in that cell, and its energies at those charges are given the same changes. Any other charge takes the change of the nearest one that was repeated.", "As the Fermi level rises through the gap, the defect's charge seems to go from +2 to +1, then 0, then −1. (+2/+1) isn't settled, and came out 1.33 eV above the valence-band top and 4.39 eV below the conduction-band bottom. (+1/0) lies 1.47 eV above the valence-band top and 4.25 eV below the conduction-band bottom. (0/−1) lies 2.68 eV above the valence-band top and 3.05 eV below the conduction-band bottom.", "Counting from the valence-band top, the study from r²SCAN's energies, in HSE06's gap of 4.2 eV, has (+2/0) at 0.49 eV; (0/−1) at 2.65 eV. That puts (+2/0) 3.71 eV and (0/−1) 1.54 eV below HSE06's conduction-band bottom. Not all of that study's levels are settled.", "At a charge of −1, with one unpaired electron and 88% of the atoms' spin on one Cu, it has 6 O at 1.96 to 2.29 Å, where Ga had 6 O at 1.93 to 2.08 Å. At a charge of 0, with two unpaired electrons and 69% of the atoms' spin on one Cu, it has 6 O at 1.93 to 2.04 Å, where Ga had 6 O at 1.93 to 2.08 Å. At a charge of +1, with three unpaired electrons and 75% of the atoms' spin on one Cu and one O, it has 6 O at 1.91 to 2.07 Å, where Ga had 6 O at 1.93 to 2.08 Å. At a charge of +2, with four unpaired electrons and 82% of the atoms' spin on one Cu and two O, it has 6 O at 1.91 to 2.02 Å, where Ga had 6 O at 1.93 to 2.08 Å.", "The defect's own relaxation in DD-RSH-CAM gained 3.82 eV at +2, 0.16 eV at +1, 0.04 eV at 0, 0.03 eV at −1 and 0.23 eV at −2.", "At a charge of 0 the defect can capture an electron from the conduction-band bottom, which frees 3.05 eV. The atoms then move, by 1.8 amu^½ Å in mass-weighted distance, and give 1.26 eV to phonons, so the emission peaks at 1.79 eV. Of that relaxation, 0.37 eV is the correction for the cell's size, mostly for the ions' polarisation beyond it. The motion and its forces are only those within the cell. By the forces that set off that motion, the phonons' mean energy is 76 meV, and so the Huang–Rhys factor is 17. That makes the band 0.73 eV wide at half its height in the cold, and 0.77 eV at 300 K. The two states' parabolas cross 0.63 eV up, which is the classical barrier to capture without light. Any error in DD-RSH-CAM's gap passes into these energies. Stiff modes rule the phonons' mean energy, so the Huang–Rhys factor is a lower bound. This isn't the light of a transition within Cu's own d or f shells, which wasn't calculated. This hybrid's light, as it's calculated here, wasn't checked against measurement.", "Where Cu has a partly filled d or f shell, its levels are less sure, since its starting structures and spins come mostly from semilocal functionals, and a hybrid too can misplace such a shell.", "In the study in r²SCAN, the last hole at a charge of +1 is bound hardly more deeply, if at all, than one that traps itself in the perfect crystal, which gains 0.68 eV with its self-interaction avoided. So it may belong or pass to the host, and that charge may not be stable. In our tests on oxides of Zn, Cd or main-group metals, DD-RSH-CAM's gap was usually wider than the measured one, in nine of them by 0.7 eV on average. So this gap may be too wide, and levels may lie nearer one edge or both than is given.", "The search can miss holes that are trapped on separate anions, and the hybrid was given a further start for them only where its notes say so, on one choice of atoms. So a state with several holes may lie lower than any here, by some tenths of an eV or more, which would move or add levels on the valence band's side."]}, "run_times": ["HSE06 single point, with a search for lower states, in our DFT code (80 atoms): 228 s on 8 vCPUs (AMD EPYC).", "HSE06 relaxation, with a search for lower states, in our DFT code, 2 runs (80 atoms): 163 to 3,661 s each on 8 vCPUs (AMD EPYC, Intel Xeon).", "HSE06 band edges of the host in our DFT code (10 atoms): 18 s on 16 vCPUs (AMD EPYC).", "HSE06 relaxation of the host's own cell in our DFT code (10 atoms): 97 s on 8 vCPUs (Intel Xeon).", "HSE06 band edges of the host in our DFT code (10 atoms): 29 s on 8 vCPUs (AMD EPYC).", "HSE06 relaxation, with a search for lower states, in our DFT code, 4 runs (80 atoms): 18 to 88 s each on one H100.", "HSE06 relaxation, with a search for lower states, in our DFT code (80 atoms): 25 s on one H200.", "DD-RSH-CAM single point, with a search for lower states, in our DFT code (80 atoms): 378 s on 8 vCPUs (AMD EPYC).", "DD-RSH-CAM relaxation, with a search for lower states, in our DFT code, 2 runs (80 atoms): 300 to 5,913 s each on 8 vCPUs (AMD EPYC, Intel Xeon).", "DD-RSH-CAM band edges of the host in our DFT code (10 atoms): 24 s on 16 vCPUs (AMD EPYC).", "DD-RSH-CAM relaxation of the host's own cell in our DFT code (10 atoms): 240 s on 8 vCPUs (Intel Xeon).", "DD-RSH-CAM band edges of the host in our DFT code (10 atoms): 210 s on 8 vCPUs (Intel Xeon).", "DD-RSH-CAM relaxation, with a search for lower states, in our DFT code, 4 runs (80 atoms): 27 to 100 s each on one H100.", "HSE06 single point, with a search for lower states, in our DFT code (80 atoms): 18 s on one H200.", "DD-RSH-CAM relaxation, with a search for lower states, in our DFT code (80 atoms): 67 s on one H200.", "DD-RSH-CAM single point, with a search for lower states, in our DFT code (80 atoms): 44 s on one H100.", "HSE06 single point of a reference in our DFT code, 2 runs (1 to 4 atoms): 37 to 38 s each on 8 vCPUs (AMD EPYC).", "r²SCAN single point, with a search for lower states, in our DFT code, 4 runs (80 atoms): 55 to 242 s each on 8 vCPUs (AMD EPYC, Intel Xeon).", "r²SCAN single point of a reference in our DFT code, 2 runs (1 to 4 atoms): 4 s each on 8 vCPUs (AMD EPYC)."]}